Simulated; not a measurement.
{"material": "amorphous SiO₂/largely crystalline HfO₂ with an oxide layer of 75% Be and 25% Sr", "family": "dipole layers between amorphous silica and largely crystalline hafnia", "design": {"dopant": "Be", "codopant": "Sr", "share": 25}, "added_cations_1e14_per_cm2": {"Be": 5.44, "Sr": 1.81}, "method": "Learned potentials made this structure. NEP89 quenched the two films, and PET-MAD relaxed them, and then, with every mass set to 25 u, melted the middle of the stack at 5000 K, held it at 3200 K for 4.5 ps, cooled it to 1400 K in 9 ps and then to 100 K, and relaxed it. r²SCAN at 500 eV (PAW, Γ point, dipole correction) then relaxed it for up to 12 steps, towards 0.12 eV/Å. Atoms tagged 0 stayed where the potentials put them, and those tagged 2 moved as one body. The undoped stacks' and crystalline oxides' values were calculated beforehand in the DFT code, with the same PAW files. A threshold shift is the vacuum step of a blank, which is the same stack with a layer of HfO₂, less this stack's.", "check_against_measurements": "This method missed its check: for six elements, differences between mean shifts were 0.32 V off, where 0.25 was allowed and predicting no change gives 0.44. That supports a large change's direction, and not its size. The other quantities are unchecked. No measured shift was compared for Be. Measured with Sr alone, in other stacks: the most negative of five caps of unknown dose (Kirsch et al., Applied Physics Letters, 2008), whose shifts were 0.25 to 0.6 V in size (Sivasubramani et al., VLSI Symposium 2007).", "limits": "There is no silicon channel, gate metal or fixed charge, and the layer was put at the interface by hand. The potentials have no explicit long-range electrostatics. PET-MAD's energies favour large dipoles more than r²SCAN's do, so it probably exaggerates differences between layers. The slab's free faces can set its gap. The melt's height is fixed by an assumed volume for each oxide, which the added thickness mostly repeats.", "note": "This is one small glass. Its step scatters from glass to glass by 0.6 to 1.2 V, depending on the layer, so only the mean of many is a prediction. A state's shares are as the DFT code divides it among the atoms, and another division would give other shares.", "zero_of_the_shifts": "The blank only adds HfO₂ to HfO₂, which should shift nothing, yet its vacuum step lies 0.26 ± 0.05 V from that of the stack with no layer, for an unknown cause. So the zero of these shifts is unsure by about that much, and those from the blank were mostly more negative than the measured ones.", "threshold_shift_of_all_cells_V": {"mean": -0.321, "standard_error": 0.072, "cells": 128, "mean_from_the_stack_with_no_layer": -0.056}, "r2SCAN": {"vacuum_step_hafnia_less_silica_eV": -1.417, "slab_gap_eV": 4.094, "highest_filled_state_shares": {"Si": 0.0, "O": 0.96, "Hf": 0.04, "Sr": 0.0, "Be": 0.0}, "lowest_empty_state_shares": {"Si": 0.01, "O": 0.47, "Hf": 0.46, "Sr": 0.05, "Be": 0.01}, "threshold_shift_V": -0.056, "largest_force_left_eV_per_angstrom": 0.06, "dopants": {"Be": {"effective_coordination_number": 2.93, "oxygen_bond_angstrom": 1.551, "share_of_its_oxygens_on_Si": 0.69, "share_of_its_oxygens_on_Hf": 0.23}, "Sr": {"effective_coordination_number": 5.04, "oxygen_bond_angstrom": 2.476, "share_of_its_oxygens_on_Si": 0.4, "share_of_its_oxygens_on_Hf": 0.5}}, "Si_O_Si_bridges": 41, "oxygens_on_one_Si": 14, "O_O_bonds": 0}, "structure_from_the_learned_potentials": {"cell_angstrom": [10.5, 10.5, 28.0], "elements": "Si Si O O O O O Si O O Si O O O Si O O O Si O O Si Si O O O O Si O O O O Si O Si O Si O Si O O O O O Si O Si Si Si O O Si Si O O O O O O Si O O O O O Si O Si Si O Si O O O O Hf O Hf Hf Hf O O O O O O Hf Hf Hf O O O Hf Hf Hf O O O O O Hf O O O O Hf Hf O O Hf O Hf O O O Hf Hf O O O Hf Hf O O Hf O Hf Hf O Hf O Hf O O O O O O O O O O O O O O Sr Be Sr O O O Be Be Be Be O Be O O", "tags": "0001110101000000110010010001101100011110110111111000000001011011000101102221221221121121121221121121222211112222121212121211112221221111111122221111111111111111", "positions_angstrom": [[7.484, 8.54, 6.228], [7.099, 0.85, 6.217], [1.597, 6.34, 5.886], [5.339, 0.679, 12.15], [5.449, 4.635, 12.31], [6.598, 0.913, 17.083], [4.735, 9.194, 8.895], [10.149, 1.542, 15.706], [6.748, 2.186, 5.351], [0.911, 9.372, 13.454], [2.865, 2.581, 6.353], [6.34, 3.605, 7.461], [8.898, 7.745, 6.275], [1.711, 3.65, 5.917], [1.023, 4.974, 6.528], [5.766, 0.5, 7.117], [4.146, 5.146, 14.852], [8.054, 4.472, 11.96], [5.43, 6.338, 5.992], [4.28, 2.982, 5.713], [6.544, 2.563, 11.005], [6.027, 9.98, 8.367], [9.657, 0.68, 8.047], [9.982, 2.778, 11.384], [5.428, 6.012, 7.607], [2.886, 7.628, 7.843], [1.308, 4.886, 8.13], [4.262, 4.318, 13.474], [1.793, 6.301, 10.136], [9.919, 5.189, 6.336], [6.498, 0.304, 9.711], [10.387, 4.841, 12.986], [6.574, 5.019, 8.244], [10.076, 2.051, 8.842], [5.82, 3.424, 5.92], [1.808, 2.816, 10.207], [5.607, 1.284, 10.65], [4.376, 2.712, 13.684], [2.799, 7.253, 10.932], [6.456, 7.503, 5.562], [4.172, 1.565, 10.015], [10.022, 5.136, 10.255], [7.07, 8.876, 7.776], [2.082, 7.311, 12.433], [6.636, 4.155, 11.258], [6.592, 4.915, 9.847], [9.644, 4.35, 11.624], [4.346, 1.088, 13.431], [10.024, 9.86, 10.684], [3.097, 2.569, 7.953], [2.08, 8.963, 5.757], [1.762, 10.338, 6.587], [2.645, 7.499, 6.238], [8.332, 1.097, 7.237], [2.472, 10.2, 8.031], [7.482, 9.965, 5.417], [10.321, 6.966, 8.287], [2.684, 8.736, 10.291], [4.007, 6.961, 5.549], [0.584, 5.849, 9.233], [2.879, 0.53, 13.291], [2.395, 1.121, 5.833], [9.37, 10.039, 9.2], [4.018, 4.152, 9.998], [0.201, 0.15, 6.917], [9.241, 6.435, 7.165], [7.943, 5.784, 7.857], [0.411, 2.056, 10.259], [3.154, 8.936, 8.765], [0.088, 8.413, 11.051], [3.275, 2.848, 9.522], [5.884, 4.93, 5.264], [5.561, 4.229, 20.719], [5.563, 7.73, 20.713], [8.088, 0.736, 20.913], [0.319, 7.772, 18.589], [8.086, 7.734, 20.91], [4.304, 0.729, 22.296], [5.174, 0.488, 18.564], [9.554, 4.232, 22.308], [2.834, 7.726, 20.904], [6.423, 5.873, 18.993], [1.583, 9.291, 18.936], [0.314, 0.742, 20.715], [4.266, 2.336, 18.823], [1.537, 6.024, 19.089], [4.306, 4.227, 22.302], [7.971, 5.758, 17.445], [2.961, 9.018, 17.438], [5.594, 2.481, 22.676], [9.338, 2.986, 15.459], [0.31, 4.229, 20.725], [9.554, 7.732, 22.297], [10.425, 4.674, 15.006], [0.333, 4.47, 18.683], [3.155, 2.475, 22.731], [9.496, 8.759, 17.486], [1.437, 2.738, 18.975], [0.346, 9.484, 22.659], [4.185, 9.281, 19.092], [1.723, 9.48, 21.192], [0.312, 7.728, 20.715], [2.838, 0.732, 20.906], [3.156, 9.477, 22.717], [8.001, 9.296, 15.09], [7.716, 9.57, 16.952], [5.356, 4.021, 18.617], [7.118, 7.532, 17.183], [8.405, 5.987, 22.73], [9.558, 0.733, 22.3], [5.565, 0.739, 20.717], [1.718, 2.479, 21.205], [9.935, 0.779, 14.324], [5.594, 9.48, 22.664], [3.381, 0.584, 17.36], [6.97, 5.982, 21.202], [2.607, 2.435, 17.462], [8.086, 4.233, 20.922], [4.237, 6.641, 10.998], [3.156, 5.982, 22.728], [5.58, 7.836, 18.544], [6.973, 9.484, 21.2], [1.543, 5.941, 14.648], [1.186, 4.478, 16.728], [7.834, 2.484, 17.306], [6.82, 2.573, 19.06], [4.303, 7.727, 22.292], [1.718, 5.977, 21.204], [8.407, 9.483, 22.728], [2.841, 5.814, 16.331], [0.345, 5.984, 22.676], [6.97, 2.483, 21.207], [1.502, 7.543, 16.883], [5.247, 9.314, 16.857], [6.788, 9.513, 19.022], [9.126, 5.899, 15.718], [6.654, 4.144, 16.963], [3.687, 4.255, 17.388], [9.08, 3.847, 18.016], [3.095, 9.302, 15.326], [8.406, 2.482, 22.736], [5.594, 5.981, 22.668], [0.346, 2.479, 22.679], [2.835, 4.228, 20.919], [5.199, 0.39, 14.617], [9.16, 0.921, 16.865], [7.481, 0.467, 13.538], [4.588, 9.842, 15.536], [10.166, 8.14, 15.208], [9.468, 6.178, 18.669], [0.7, 0.523, 10.707], [3.979, 7.079, 17.481], [2.328, 9.87, 14.084], [10.336, 10.473, 13.131], [0.982, 8.393, 12.261], [4.046, 5.131, 11.152], [9.204, 10.299, 12.037], [2.061, 5.921, 13.173], [1.176, 1.784, 16.119], [3.006, 4.823, 12.551]]}, "structure_after_r2SCAN": {"cell_angstrom": [10.5, 10.5, 28.0], "elements": "Si Si O O O O O Si O O Si O O O Si O O O Si O O Si Si O O O O Si O O O O Si O Si O Si O Si O O O O O Si O Si Si Si O O Si Si O O O O O O Si O O O O O Si O Si Si O Si O O O O Hf O Hf Hf Hf O O O O O O Hf Hf Hf O O O Hf Hf Hf O O O O O Hf O O O O Hf Hf O O Hf O Hf O O O Hf Hf O O O Hf Hf O O Hf O Hf Hf O Hf O Hf O O O O O O O O O O O O O O Sr Be Sr O O O Be Be Be Be O Be O O", "tags": "0001110101000000110010010001101100011110110111111000000001011011000101102221221221121121121221121121222211112222121212121211112221221111111122221111111111111111", "positions_angstrom": [[7.484, 8.54, 6.228], [7.099, 0.85, 6.217], [1.597, 6.34, 5.886], [5.348, 0.679, 12.124], [5.494, 4.624, 12.301], [6.607, 0.855, 17.01], [4.735, 9.194, 8.895], [10.16, 1.496, 15.634], [6.748, 2.186, 5.351], [0.935, 9.354, 13.386], [2.865, 2.581, 6.353], [6.34, 3.605, 7.461], [8.898, 7.745, 6.275], [1.711, 3.65, 5.917], [1.023, 4.974, 6.528], [5.766, 0.5, 7.117], [4.189, 5.15, 14.813], [8.085, 4.455, 11.941], [5.43, 6.338, 5.992], [4.28, 2.982, 5.713], [6.571, 2.558, 10.978], [6.027, 9.98, 8.367], [9.657, 0.68, 8.047], [10.001, 2.748, 11.375], [5.428, 6.012, 7.607], [2.886, 7.628, 7.843], [1.308, 4.886, 8.13], [4.299, 4.31, 13.447], [1.805, 6.285, 10.124], [9.919, 5.189, 6.336], [6.514, 0.302, 9.699], [10.436, 4.821, 12.935], [6.574, 5.019, 8.244], [10.076, 2.051, 8.842], [5.82, 3.424, 5.92], [1.822, 2.795, 10.21], [5.625, 1.285, 10.632], [4.388, 2.705, 13.663], [2.821, 7.231, 10.91], [6.456, 7.503, 5.562], [4.191, 1.562, 10.0], [10.028, 5.114, 10.231], [7.07, 8.876, 7.776], [2.102, 7.283, 12.407], [6.667, 4.146, 11.243], [6.596, 4.919, 9.844], [9.67, 4.322, 11.597], [4.353, 1.082, 13.401], [10.034, 9.826, 10.641], [3.097, 2.569, 7.953], [2.08, 8.963, 5.757], [1.762, 10.338, 6.587], [2.645, 7.499, 6.238], [8.332, 1.097, 7.237], [2.472, 10.2, 8.031], [7.482, 9.965, 5.417], [10.321, 6.966, 8.287], [2.696, 8.722, 10.292], [4.007, 6.961, 5.549], [0.586, 5.847, 9.226], [2.88, 0.541, 13.258], [2.395, 1.121, 5.833], [9.368, 10.02, 9.169], [4.036, 4.142, 9.98], [0.201, 0.15, 6.917], [9.241, 6.435, 7.165], [7.943, 5.784, 7.857], [0.427, 2.03, 10.248], [3.154, 8.936, 8.765], [0.103, 8.379, 11.003], [3.285, 2.839, 9.516], [5.884, 4.93, 5.264], [5.564, 4.167, 20.627], [5.566, 7.668, 20.621], [8.092, 0.674, 20.822], [0.324, 7.712, 18.503], [8.089, 7.672, 20.818], [4.308, 0.667, 22.205], [5.183, 0.43, 18.482], [9.557, 4.17, 22.217], [2.838, 7.664, 20.812], [6.44, 5.806, 18.902], [1.588, 9.23, 18.858], [0.317, 0.68, 20.623], [4.281, 2.282, 18.741], [1.543, 5.956, 18.995], [4.309, 4.165, 22.21], [7.982, 5.696, 17.345], [2.963, 8.969, 17.363], [5.598, 2.419, 22.584], [9.351, 2.94, 15.391], [0.313, 4.167, 20.634], [9.558, 7.67, 22.206], [10.457, 4.615, 14.948], [0.33, 4.403, 18.601], [3.158, 2.413, 22.639], [9.506, 8.7, 17.402], [1.461, 2.682, 18.895], [0.349, 9.422, 22.568], [4.198, 9.221, 19.005], [1.726, 9.418, 21.1], [0.315, 7.666, 20.623], [2.842, 0.67, 20.814], [3.159, 9.415, 22.626], [8.019, 9.223, 15.022], [7.724, 9.506, 16.879], [5.382, 3.956, 18.524], [7.128, 7.469, 17.1], [8.408, 5.925, 22.638], [9.561, 0.671, 22.208], [5.568, 0.677, 20.625], [1.722, 2.417, 21.113], [9.936, 0.739, 14.254], [5.597, 9.418, 22.572], [3.396, 0.529, 17.279], [6.974, 5.92, 21.11], [2.63, 2.384, 17.39], [8.089, 4.171, 20.83], [4.261, 6.626, 10.973], [3.159, 5.92, 22.636], [5.589, 7.771, 18.455], [6.976, 9.422, 21.109], [1.571, 5.89, 14.601], [1.202, 4.412, 16.66], [7.841, 2.426, 17.207], [6.834, 2.519, 18.969], [4.306, 7.665, 22.2], [1.721, 5.915, 21.112], [8.41, 9.421, 22.636], [2.85, 5.763, 16.285], [0.348, 5.922, 22.584], [6.974, 2.421, 21.115], [1.496, 7.492, 16.806], [5.26, 9.255, 16.777], [6.798, 9.449, 18.933], [9.157, 5.839, 15.643], [6.669, 4.08, 16.856], [3.711, 4.197, 17.304], [9.07, 3.781, 17.958], [3.1, 9.263, 15.253], [8.41, 2.42, 22.644], [5.597, 5.919, 22.577], [0.35, 2.417, 22.587], [2.838, 4.166, 20.828], [5.198, 0.371, 14.582], [9.175, 0.864, 16.784], [7.481, 0.379, 13.489], [4.587, 9.807, 15.482], [10.177, 8.084, 15.124], [9.48, 6.113, 18.568], [0.712, 0.49, 10.665], [3.983, 7.032, 17.41], [2.34, 9.849, 14.015], [10.346, 10.435, 13.072], [1.015, 8.372, 12.202], [4.059, 5.12, 11.124], [9.214, 10.259, 11.989], [2.084, 5.889, 13.135], [1.187, 1.74, 16.044], [3.046, 4.805, 12.516]]}, "run_times": ["melt and quench of 2 cells with the learned potential PET-MAD, 64 runs (160 atoms): 2,404 to 5,234 s each on 4 vCPUs (AMD EPYC, Intel Xeon).", "r²SCAN relaxation, 128 runs (160 atoms): 104 to 851 s each on 16 vCPUs (AMD EPYC, Intel Xeon).", "HSE06 single point, 4 runs (160 atoms): 372 to 573 s each on 16 vCPUs (AMD EPYC, Intel Xeon)."]}